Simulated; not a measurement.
{"formula": "AgSe2Cl", "space_group": "P2_1/c", "property": "refractive index and optical absorption", "method": {"name": "r²SCAN+rVV10 by independent particles, moved to HSE06's gap, without excitons, local fields, phonons or spin–orbit coupling", "program": "dft", "known_error": "In our tests on 54 crystals with direct gaps over 1.2 eV, it missed the refractive index measured below the gap by 3% on average, while Abbe numbers were about a quarter too high, and absorption near the edge was often only half the measured."}, "notes": ["Local fields would lower the index and the absorption most for light polarised perpendicular to its layers. In our tests on four layered semiconductors, that index less the one within the layers was 0.2 to 0.6 too high, so a large birefringence may be half the real one, and a small one many times too small or of the wrong sign.", "The onsets share the error of HSE06's gap. In our tests on 80 compounds of Cu or Ag, HSE06 missed the measured gap by 0.35 eV on average, and was usually too narrow.", "Coordinates of k are in the reciprocal axes of the conventional cell.", "The remaining notes are on the crystal's structure and ground state.", "r²SCAN+rVV10 puts Cu's and Ag's filled d levels too high, so such a compound's gap is typically 0.6 to 1.1 eV too narrow, and can close."], "caution": "The crystal's structure or ground state is in some doubt; see the notes after the results.", "structure": {"cell": {"a": 8.386, "b": 4.308, "c": 12.564, "beta": 118.94}, "sites": [["Ag", "4e", 0.1881, 0.0445, 0.2599], ["Se", "4e", 0.3004, 0.0089, 0.6536], ["Se", "4e", 0.4658, 0.6498, 0.3541], ["Cl", "4e", 0.1152, 0.1633, 0.9068]], "relaxed_in": "r²SCAN+rVV10", "starting_structure": "a guess, made by putting other elements into another crystal's structure, and relaxing or resizing it with learned potentials"}, "values": {"refractive_index_at_long_wavelengths": 2.62, "electronic_permittivity": 6.84, "refractive_index_at_589_nm": 2.94, "refractive_index_at_589_nm_by_polarisation": {"at 17° from c": 2.85, "along b": 2.93, "at 46° from a": 3.05}, "birefringence_at_long_wavelengths": 0.127, "birefringence_at_589_nm": 0.197, "abbe_number": null, "onset_of_direct_absorption_at_1_per_μm_eV": 2.5, "onset_above_band_gap_eV": 0.17, "onset_of_direct_absorption_at_10_per_μm_eV": 2.75, "direct_absorption_at_589_nm_per_μm": 0, "efficiency_of_an_ideal_solar_cell_0.5_μm_thick_by_direct_absorption_percent": 13.0}, "ground_state": {"method": "r²SCAN+rVV10", "program": "dft", "energy_above_hull_meV_per_atom": 24, "magnetic_order": "none"}, "notes_on_the_results": {"notes": ["Every transition is moved up by 0.70 eV, which makes the least direct gap 2.36 eV, as in HSE06. The band gap in HSE06 is 2.33 eV, and without phonons nothing is absorbed between the two.", "The transition across r²SCAN+rVV10's least direct gap, at a point near k = (0.5, 0.05, 0), is weak: its Kane energy 2|p|²/m is 0.33 eV, as a mean over polarisations. The first transition at that point whose mean Kane energy is 1 eV or more lies 0.74 eV higher.", "Some polarisation reaches 1 per μm at 2.36 eV, and at 2.65 eV all of them do, a spread of 0.29 eV. The first polarisation lies at 45° from c and the last at 20° from a, 86° apart. In between, the strongest absorption falls back to 1.8 per μm, at 2.50 eV.", "Up to 9 eV, the mean ε₂, smoothed by 0.1 eV, has peaks of 10 at 3.6 eV, 5.8 at 5.7 eV and 6.4 at 8.7 eV.", "The mean index rises by 0.4848 from 656 to 486 nm, for an Abbe number of 4.0, which doesn't count, since the crystal absorbs at or near those wavelengths.", "Sunlight (AM1.5G) offers 8.4 mA/cm² above the band gap of 2.33 eV, of which a film 500 nm thick on a mirror, with no reflection at its front, absorbs 7.0. With only the radiative loss of a perfect absorber with that gap, a film's efficiency would be 13.0%.", "The remaining notes are on the crystal's structure and ground state.", "The crystal's relaxation moved far from the starting structure."]}, "run_times": {"this_property": ["HSE06 single point with band energies (16 atoms, 30 k-points, bands at 12 k-points): 47 s on 16 vCPUs (Intel Xeon).", "r²SCAN+rVV10 single point with independent-particle optics (16 atoms, 48 k-points, 24-point k-mesh for the optics, 189 bands, k·p interpolation between the k-points): 2.8 min on 4 vCPUs (Intel Xeon).", "r²SCAN+rVV10 single point with independent-particle optics (16 atoms, 48 k-points, 1 k-point for the optics, 28 empty bands): 85 s on 4 vCPUs (Intel Xeon).", "Together these used 30 vCPU-minutes."]}}